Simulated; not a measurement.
{"formula": "Sr3Nb2O8", "space_group": "R-3m", "property": "Bader charges", "method": {"name": "r²SCAN, with Bader's analysis of the density", "program": "our DFT code", "known_error": "In our tests on over 100 crystals, our DFT code's and VASP's mean charges of an element differed by 0.01 e in the median, and by about 0.3 e at most, in perchlorates, where our DFT code's match a calculation with all the electrons."}, "notes": ["A Bader charge is not an oxidation state: in a salt it's usually smaller, and in an alloy it also counts how the atoms share the space.", "Our own script averages the atoms' charges, and gives any maximum of the density on a bond between two like atoms of a non-metal or metalloid to those atoms.", "The remaining notes are on the crystal's structure and ground state.", "In a wide-gap oxide of Ti, V, Nb, Ta, Mo or W, the gap in r²SCAN is typically 0 to 15% below the measured edge of absorption, by our tests."], "values": {"mean_charges_e": {"Sr": 1.66, "Nb": 2.65, "O": -1.29}, "mean_basin_volumes_Å3": {"Sr": 17.2, "Nb": 11.1, "O": 16.2}}, "structure": {"cell": {"a": 5.927, "c": 20.098}, "sites": [["Sr", "3a", 0, 0, 0], ["Sr", "6c", 0, 0, 0.1945], ["Nb", "6c", 0, 0, 0.404], ["O", "6c", 0, 0, 0.3131], ["O", "18h", 0.1629, 0.8371, 0.1008]], "relaxed_in": "r²SCAN", "starting_structure": "a calculated one from the Alexandria database"}, "ground_state": {"method": "r²SCAN", "program": "our DFT code", "energy_above_hull_meV_per_atom": 62, "magnetic_order": "none"}, "run_times": {"this_property": ["Our DFT code, r²SCAN single point with Bader charges (13 atoms, 200 k-points): 12 s on 4 vCPUs (AMD EPYC)."]}}